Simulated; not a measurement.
{"formula": "Na2ZrSi2O7", "space_group": "P-1", "property": "lattice thermal conductivity", "of": {"temperature_K": 600}, "method": {"name": "the phonons' Boltzmann equation with three-phonon, four-phonon and isotope scattering, and wave-like tunnelling between branches, on forces from r²SCAN", "program": "The DFT code, phono3py 4.13 and FourPhonon 1.3, with our own scripts for the force constants", "known_error": "In our tests near 300 K, some in PBEsol, crystals that were too anharmonic for this method or had imaginary modes came out at 0.3 to 4 times the measured value."}, "notes": ["An element's sites are numbered in the order in which the structure lists them.", "Wavevectors q are in the reciprocal axes of the conventional cell.", "The remaining notes are on the crystal's structure and ground state.", "The gap in r²SCAN is typically 20 to 30% too narrow, by our tests."], "caution": "Some of these results are doubtful; see the notes after them.", "structure": {"cell": {"a": 5.436, "b": 6.579, "c": 8.836, "alpha": 71.28, "beta": 87.13, "gamma": 85.51}, "sites": [["Na", "2i", 0.2426, 0.382, 0.1009], ["Na", "2i", 0.2624, 0.153, 0.5052], ["Zr", "2i", 0.2824, 0.791, 0.2714], ["Si", "2i", 0.1806, 0.5618, 0.664], ["Si", "2i", 0.2737, 0.8509, 0.8542], ["O", "2i", 0.0327, 0.0083, 0.7943], ["O", "2i", 0.1036, 0.5042, 0.3235], ["O", "2i", 0.215, 0.6156, 0.8339], ["O", "2i", 0.2084, 0.7801, 0.5137], ["O", "2i", 0.3358, 0.7812, 0.0412], ["O", "2i", 0.3817, 0.3719, 0.6607], ["O", "2i", 0.4781, 0.0691, 0.2521]], "relaxed_in": "r²SCAN", "starting_structure": "a measured one from the Crystallography Open Database"}, "values": {"conductivity_W_per_m_K": null}, "ground_state": {"method": "r²SCAN", "program": "dft", "energy_above_hull_meV_per_atom": 0, "magnetic_order": "none"}, "notes_on_the_results": {"notes": ["The conductivity isn't settled, since at 600 K the calculated widths of its phonons are on average 9.3% of their frequencies, and we trust this perturbation theory only up to 8%. Without four-phonon scattering, whose calculated rates are unsure once they are so high, the mean width would be 5.5%. The fitted force constants give no imaginary phonon.", "The solution itself came to 1.42 W/(m K), as a mean over directions. That and the figures below may be far off, and count as no values. In our tests, crystals that were too anharmonic mostly came out at 0.4 to 0.9 times their measured conductivities, but CuI at 4 times. The force constants were fitted to the forces in 142 randomly displaced supercells, with Born charges found by perturbation theory with r²SCAN.", "By direction, the solution came to 1.53 W/(m K) along a, 1.35 along b and 1.39 along c, and its principal values are 1.31, 1.37 and 1.59. The lowest lies 35° from c.", "The heat capacity is 2.97 MJ/(m³ K). In displacements as large as classical thermal motion's, the cubic forces are 20% of the harmonic ones. The strongest bonds set that figure, which says little of a loosely held atom. Over all the modes, most of which carry little heat, the phonons' widths are on average 9.3% of their frequencies, and would be 5.5% without four-phonon scattering. Four-phonon collisions make 29% of the scattering of those that carry the heat.", "Half of the heat is carried by phonons below 79 cm⁻¹, and nine tenths below 878, in a spectrum that reaches 1135 and whose widest gap runs from 717 to 852. Half is carried by free paths of over 1.5 nm, in modes that hold 1.4% of the heat capacity. Half is carried by phonons that are faster than 2.9 km/s, and half by those that live longer than 0.50 ps. These medians follow whichever modes still carry the heat, so more scattering can raise them.", "By frequency, in steps of 200 cm⁻¹ from zero, the shares of the heat are 65, 14, 9, 0, 5 and 6%. By branch, counted from the lowest at each wavevector, the first 6 carry 20, 25, 7, 2, 1 and 1%, and the other 66 together 44%.", "These are the 8 modes with the largest shares of the heat on this mesh of 245 wavevectors, each with its number of equivalent wavevectors, its frequency, speed and lifetime, and their joint share: branch 2 at q = (1/7, 0, 0), ×2, 40 cm⁻¹, 4.3 km/s, 4.9 ps, 3.4%; branch 2 at q = (0, 1/7, 0), ×2, 35 cm⁻¹, 4.6 km/s, 5.4 ps, 3.4%; branch 1 at q = (0, 1/7, 0), ×2, 28 cm⁻¹, 4.4 km/s, 5.2 ps, 3.0%; branch 2 at q = (0, 0, 1/5), ×2, 30 cm⁻¹, 3.6 km/s, 6.2 ps, 2.5%; branch 1 at q = (1/7, 0, 0), ×2, 29 cm⁻¹, 3.5 km/s, 4.1 ps, 1.8%; branch 1 at q = (1/7, 0, 1/5), ×2, 48 cm⁻¹, 3.8 km/s, 3.6 ps, 1.5%; branch 2 at q = (1/7, 1/7, 0), ×2, 44 cm⁻¹, 3.6 km/s, 3.7 ps, 1.5%; branch 1 at q = (0, 0, 1/5), ×2, 24 cm⁻¹, 4.5 km/s, 2.2 ps, 1.4%. The modes nearest Γ also stand for the longer waves that the mesh misses, so their shares, and those of the lowest frequencies, depend on the mesh. The four-phonon rates are sampled at random, so the lifetime and share of a mode that is scattered mostly that way can be far off.", "It would be 23% higher without four-phonon scattering, the same with one isotope of each element, and the same by relaxation times, which treat every collision as resisting the flow. Tunnelling between modes gives 56% of it, or 0.80 W/(m K), which is left out of the shares of the heat above. Our own correction for the longest sound waves, which phono3py's mesh samples poorly, gives 6% of the conductivity. In grains of 100 nm, whose walls scatter every phonon, it is 1.39 W/(m K), or 98% as much. That includes 0.80 W/(m K) of tunnelling, which was calculated again with the walls' scattering added to the modes' widths. Of the heat in those grains, tunnelling aside, half is carried below 89 cm⁻¹ and nine tenths below 899, and the lowest three branches carry 49%. With tunnelling, the conductivity within such a grain is 1.49 W/(m K) along a, 1.32 along b and 1.36 along c. Tunnelling isn't calculated again for the mean values without four-phonon scattering and with one isotope of each element, but is held at 0.80 W/(m K).", "By the fitted force constants, the lowest optical mode at Γ is 66 cm⁻¹, with 49% of its kinetic energy on O (20% on O1), 26% on Na (26% on Na1) and 19% on Zr; and the lowest mode of the waves that double the cell, at q = (1/2, 1/2, 0), is 44 cm⁻¹, with 52% of its kinetic energy on O (13% on O3 and 12% on O5), 23% on Zr and 20% on Na (19% on Na1). A mode can be low because its atoms are heavy, so these shares needn't show which atom is held most loosely.", "At 600 K its phonons are strongly damped. Heat then also shifts their frequencies, which is left out, and can change the value by a third or more.", "A separate calculation of its harmonic spectrum, by frozen waves, found no imaginary mode at its own wavevectors."]}, "run_times": {"this_property": ["Drawing of randomly displaced supercells: 4 s on 4 vCPUs (AMD EPYC).", "r²SCAN single point, 142 runs: from 6 s (72 atoms, 4 k-points) to 22 s (120 atoms, 6 k-points) on 16 vCPUs (AMD EPYC), summing to 27 min.", "r²SCAN single point, 4 runs: from 13 s (72 atoms, 3 k-points) to 20 s (96 atoms, 2 k-points) on 4 vCPUs (AMD EPYC), summing to 67 s.", "r²SCAN DFPT permittivity and Born charges with their ground state (24 atoms, 45 k-points, further k-points of its own for the field's response): 19 s on 16 vCPUs (AMD EPYC).", "phono3py and FourPhonon, phonon Boltzmann transport with three-phonon scattering and randomly sampled four-phonon processes, after a fit of force constants to given forces (24 atoms, 245 three-phonon q-points): 28 min on 16 vCPUs (AMD EPYC).", "Together these used 15 vCPU-hours."]}}